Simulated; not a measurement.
{"material": "amorphous TeO₂", "defect": "Si in place of Te", "method": "These results are calculated by density functional theory, in the hybrid HSE06 unless a key names another functional. The film is modelled by 6 periodic cells, with no surface, which were chosen from 8 for a low energy and a wide gap. First the learned potential PET-MAD-S 1.6 quenched them from the melt at about 50 K/ps, with springs to keep hot anions from pairing. r²SCAN then aged each by keeping whichever of over 100 local disturbances lowered it, and r²SCAN+rVV10 relaxed it to zero stress. Plain r²SCAN then relaxed its atoms once more. Each site is a random Te atom of a cell. The film only relaxes about the defect, and isn't melted or annealed with it, so an impurity that was there during growth may be bonded otherwise. Our plane-wave PAW DFT code relaxed each charge at fixed volume and spin, first in r²SCAN (500 eV) from distorted starts and from the neighbouring charges' structures, and then in HSE06 (450 eV) from the best of those, at Γ. Spin–orbit coupling and zero-point motion are left out. Charged cells have Kumagai and Oba's correction, and vertical levels that of Gake et al., both in our own code, with the film's dielectric constants from perturbation theory in r²SCAN, at Γ in one to three of its cells.", "known_error": "In our tests, mostly on vacancies, H and main-group guests in oxides and nitrides, a site's thermodynamic level in HSE06 moved by 0.05 eV in VASP at the same structures (root mean square), by 0.2 in a cell four times as large, and by 0.2 with 60% more starts, which moved a mean of six sites by 0.1. Most hardly moved, and a few by 1 eV or more. Those starts moved HSE06's vertical levels by 0.4 eV, and formation energies in both HSE06 and r²SCAN by 0.2, apart from two sites in Si₃N₄. Where we compared them, HSE06's gaps of such cells lay from about 1.5 eV under measured ones (SiO₂ and AlN) to about 1 over (Nb₂O₅), so whether a level near an edge is in a real film's gap isn't settled.", "check_against_measurements": "In HSE06, eleven vertical levels in amorphous oxides were 0.9 eV from measured absorption, photoemission and detrapping energies (root mean square), which misses our bar of 0.6, though an absorption also has the attraction that these leave out. The error in a change was 1.2 eV, against 2.1 for predicting none. HSE06's thermodynamic levels in two silicate glasses failed against redox potentials in melts: under 80% of pairs were in order, and changes were worse than predicting none. A melt compensates each charge and these cells don't, and the errors follow the defect's charge, by about 1 eV for each unit.", "warnings": [], "definitions": "A level is the Fermi level at which two relaxed charges are equal in energy, whatever barrier lies between them. A vertical level keeps the atoms of its first charge, and has no attraction between electron and hole. Each method's edges are its own highest filled and lowest empty levels of the same cell with nothing added. They can be tail states, and they and the film's own traps can lie on the miscoordinated atoms that a fast quench leaves. U is the level at which a charge gains an electron less that at which it loses one. It is given only at sites where every carrier is on or beside the defect, and the spin on the Si changes in both steps with no bond between anions made or broken, so its mean needn't be the difference of the mean levels. A carrier counts as spread if under about half of it lies in a sphere of 15 atoms' volume. So small a cell can't hold a shallow, hydrogen-like state. A state with no unpaired electron is spin-restricted. Each method has its own state of each charge, which is the lowest that it found, except that one with a spread carrier has to be 0.7 eV lower to count, and one with a carrier trapped elsewhere 0.5 eV. Charges that weren't tried can be lower, as the film itself can trap further carriers. A bond is any contact within 0.45 Å of the covalent radii's sum that no third atom bridges at over 80°. Formation energies have the Fermi level at the method's own valence edge, and exchange atoms with Si and trigonal Te. They leave out what the glass itself gained, where undoing the defect shows a gain. If the Si held all the change, its formal valence would be the charge plus 4. An atom's spin or share is that in its Voronoi cell.", "charges_tried": ["+1", "0", "−1", "−2"], "site": "6 of 6", "place_angstrom": [1.81, 8.01, 5.26], "bonds_of_the_Te_that_was_there_in_r2scan": "O at 1.95, O at 1.96, O at 2.15, O at 2.21 Å", "the_host_cells_atoms_by_number_of_bonds_in_r2scan": {"O": {"1": 6, "2": 59, "3": 3}, "Te": {"3": 7, "4": 23, "5": 4}}, "structure_before_relaxing_made_from_the_r2scan_host": {"lattice_angstrom": [[11.893, 0.335, 0.009], [0.335, 11.0, 0.235], [0.012, 0.231, 12.333]], "positions_angstrom": {"O1": [7.55, 8.55, 1.08], "O2": [6.77, 0.76, 7.57], "O3": [0.49, 6.57, 5.17], "O4": [11.77, 10.83, 11.58], "O5": [7.14, 11.31, 1.65], "O6": [11.79, 1.25, 8.59], "O7": [9.92, 4.62, 5.18], "O8": [5.36, 3.52, 10.26], "O9": [9.12, 1.61, 8.93], "O10": [6.45, 7.18, 3.12], "O11": [2.31, 1.28, 10.06], "O12": [8.0, 2.45, 2.32], "O13": [5.99, 5.73, 5.47], "O14": [1.18, 7.8, 7.3], "O15": [2.62, 2.95, 5.1], "O16": [5.87, 5.89, 0.74], "O17": [2.37, 4.57, 7.22], "O18": [4.67, 8.47, 11.64], "O19": [0.33, 5.23, 8.66], "O20": [9.49, 1.94, 4.45], "O21": [5.15, 10.5, 9.87], "O22": [4.75, 3.03, 7.01], "O23": [12.02, 5.08, 3.08], "O24": [9.6, 10.71, 3.03], "O25": [7.17, 8.66, 9.95], "O26": [8.67, 8.79, 7.75], "O27": [10.53, 3.58, 7.85], "O28": [7.69, 4.19, 4.2], "O29": [2.49, 6.7, 11.8], "O30": [4.27, 6.38, 3.49], "O31": [3.87, 4.59, 1.78], "O32": [3.88, 9.08, 4.12], "O33": [2.95, 2.08, 1.41], "O34": [7.34, 9.42, 3.81], "O35": [8.97, 10.5, 5.77], "O36": [11.97, 7.04, 1.03], "O37": [1.68, 7.37, 3.15], "O38": [3.4, 7.02, 5.8], "O39": [10.39, 8.61, 10.47], "O40": [5.71, 2.93, 1.18], "O41": [11.02, 10.19, 7.47], "O42": [11.5, 9.58, 4.54], "O43": [5.98, 11.1, 5.32], "O44": [7.02, 6.63, 7.92], "O45": [2.05, 9.34, 12.25], "O46": [8.48, 6.97, 4.86], "O47": [4.93, 9.66, 1.68], "O48": [6.75, 1.27, 10.22], "O49": [10.68, 5.1, 12.23], "O50": [0.17, 1.71, 5.9], "O51": [1.97, 10.31, 7.0], "O52": [6.76, 5.85, 10.38], "O53": [2.38, 4.11, 10.01], "O54": [2.14, 0.41, 4.41], "O55": [8.4, 6.03, 1.86], "O56": [5.5, 9.28, 7.5], "O57": [9.94, 6.26, 7.27], "O58": [1.45, 4.14, 0.64], "O59": [4.45, 5.66, 8.64], "O60": [4.56, 1.49, 11.74], "O61": [11.83, 10.4, 1.81], "O62": [11.96, 3.03, 10.88], "O63": [12.06, 2.37, 2.12], "O64": [8.02, 4.12, -0.04], "O65": [9.77, 2.14, 0.13], "O66": [2.4, 10.34, 2.27], "O67": [8.94, 10.88, 11.44], "O68": [3.01, 8.86, 9.11], "Te69": [5.48, 11.16, 7.09], "Te70": [7.69, 6.2, 12.4], "Te71": [3.32, 7.79, 0.53], "Te72": [5.19, 7.44, 4.88], "Te73": [11.39, 11.17, 3.56], "Te74": [8.03, 11.14, 4.19], "Te75": [7.47, 2.13, 0.58], "Te76": [11.85, 6.94, 3.16], "Te77": [4.01, 3.16, 0.29], "Te78": [0.59, 5.75, 12.0], "Te79": [1.16, 2.48, 9.3], "Te80": [8.04, 5.36, 5.77], "Te81": [1.28, 10.76, 0.58], "Te82": [9.39, 3.54, 3.5], "Te83": [11.35, 5.13, 6.92], "Te84": [6.1, 4.81, 8.95], "Te85": [4.83, 1.62, 9.88], "Te86": [1.46, 3.27, 2.43], "Te87": [3.81, 4.18, 5.95], "Te88": [10.31, 9.65, 11.97], "Te89": [1.27, 9.33, 8.45], "Te90": [10.04, 9.01, 6.4], "Te91": [10.11, 3.62, 11.16], "Te92": [8.23, 7.83, 2.92], "Te93": [4.98, 8.68, 9.41], "Te94": [2.32, 5.6, 8.85], "Te95": [10.45, 1.68, 7.33], "Te96": [3.95, 10.72, 3.24], "Te97": [8.3, 7.42, 9.07], "Te98": [8.28, 11.15, 9.47], "Te99": [6.38, 9.96, 0.51], "Te100": [1.98, 1.24, 6.09], "Te101": [5.51, 5.2, 2.56], "Si102": [1.81, 8.01, 5.26]}}, "gap_in_hse06_ev": 3.91, "gap_in_r2scan_ev": 3.09, "levels": [{"charges": "+1/0", "above_valence_edge_in_hse06_ev": 0.58, "below_conduction_edge_in_hse06_ev": 3.33, "above_valence_edge_in_r2scan_ev": 0.13, "notes_on_hse06": ["Here a carrier lies mainly on the film's atoms beyond the defect's first neighbours at charge +1, in a trap that the film has anyway or that the defect made."]}, {"charges": "0/−1", "above_valence_edge_in_hse06_ev": 2.96, "below_conduction_edge_in_hse06_ev": 0.95, "above_valence_edge_in_r2scan_ev": 2.32, "notes_on_hse06": ["Here a carrier lies mainly on the film's atoms beyond the defect's first neighbours at charge −1, in a trap that the film has anyway or that the defect made."]}, {"charges": "−1/−2", "above_valence_edge_in_hse06_ev": 1.61, "below_conduction_edge_in_hse06_ev": 2.3, "above_valence_edge_in_r2scan_ev": 1.27, "notes_on_hse06": ["Here a carrier lies mainly on the film's atoms beyond the defect's first neighbours at charge −1 and −2, in a trap that the film has anyway or that the defect made."]}, {"charges": "0/−2", "above_valence_edge_in_hse06_ev": 2.28, "below_conduction_edge_in_hse06_ev": 1.63, "above_valence_edge_in_r2scan_ev": 1.79, "notes_on_hse06": ["Here a carrier lies mainly on the film's atoms beyond the defect's first neighbours at charge −2, in a trap that the film has anyway or that the defect made."]}], "states_in_hse06": [{"charge": "+1", "unpaired_electrons": 1, "carriers": "some trapped elsewhere in the film", "lowest_of_the_charges_tried_at_fermi_levels": "below 0.58 eV", "formation_energy_in_r2scan_ev": -5.22, "correction_included_in_hse06_ev": -0.24, "bonds_of_the_added_Si": "O at 1.61, O at 1.63, O at 1.63, O at 1.68 Å", "atoms_with_most_spin": [{"atom": "Te96", "spin": 0.27, "from_the_added_atom_angstrom": 4.7, "bonds": "O at 1.86, O at 1.99, O at 1.99, O at 2.04, O at 2.05 Å"}, {"atom": "O47", "spin": 0.16, "from_the_added_atom_angstrom": 5.8, "bonds": "Te at 1.88, Te at 2.05 Å"}, {"atom": "O33", "spin": 0.14, "from_the_added_atom_angstrom": 6.5, "bonds": "Te at 1.89, Te at 2.04 Å"}, {"atom": "O32", "spin": 0.12, "from_the_added_atom_angstrom": 3.1, "bonds": "Te at 1.91, Te at 1.99 Å"}], "other_minima": [{"uncorrected_energy_over_this_in_hse06_ev": 0.07, "unpaired_electrons": 1}, {"uncorrected_energy_over_this_in_hse06_ev": 0.33, "unpaired_electrons": 1}], "unpaired_electrons_tried_in_either_method": [1], "starts": {"HSE06": 3, "r²SCAN": 19}, "largest_force_ev_per_angstrom": 0.037, "relaxed_positions_of_atoms_that_moved_over_0.15_angstrom": {"O1": [7.51, 8.37, 1.21], "O2": [6.94, 1.21, 6.8], "O3": [-0.54, 6.57, 4.93], "O4": [11.83, 10.81, 11.27], "O5": [7.41, 11.11, 1.99], "O6": [11.73, 1.13, 8.12], "O7": [9.82, 4.39, 5.45], "O8": [4.89, 3.6, 9.98], "O9": [9.01, 1.98, 8.48], "O10": [6.0, 7.09, 3.08], "O11": [1.98, 0.51, 9.58], "O12": [8.4, 2.54, 2.02], "O13": [5.6, 5.06, 5.45], "O14": [1.86, 7.74, 8.08], "O15": [2.62, 3.5, 5.09], "O16": [5.37, 5.59, 0.85], "O17": [2.47, 4.57, 8.2], "O18": [5.48, 8.63, 11.8], "O19": [1.1, 5.44, 10.5], "O20": [9.63, 1.91, 4.15], "O21": [5.83, 10.54, 9.75], "O22": [4.6, 3.0, 7.05], "O23": [12.34, 5.39, 2.95], "O24": [9.7, 10.59, 3.1], "O25": [7.59, 8.46, 10.17], "O26": [8.71, 8.62, 7.74], "O27": [10.94, 3.62, 7.79], "O28": [7.62, 3.67, 4.26], "O29": [2.27, 6.38, 12.82], "O30": [3.57, 6.32, 3.06], "O31": [3.67, 3.91, 2.1], "O32": [4.09, 9.42, 4.33], "O33": [3.24, 1.39, 1.42], "O34": [6.91, 9.33, 3.77], "O35": [8.74, 9.61, 5.36], "O36": [13.11, 7.92, 2.79], "O37": [1.56, 8.21, 5.42], "O38": [3.98, 7.86, 6.45], "O39": [10.46, 8.74, 10.07], "O40": [5.87, 2.76, 1.31], "O41": [9.94, 10.86, 7.61], "O42": [11.27, 10.68, 5.39], "O43": [5.4, 12.07, 4.84], "O44": [7.35, 6.39, 8.31], "O45": [1.44, 8.85, 12.65], "O46": [7.94, 6.41, 4.87], "O47": [4.96, 9.82, 1.65], "O48": [6.73, 1.81, 9.6], "O49": [10.64, 5.09, 11.6], "O50": [0.29, 2.07, 5.35], "O51": [2.51, 9.97, 7.36], "O52": [5.98, 5.93, 10.61], "O53": [2.42, 3.01, 10.41], "O54": [2.21, 0.84, 3.9], "O55": [7.95, 5.75, 1.88], "O56": [5.9, 9.86, 6.5], "O57": [10.13, 6.28, 7.53], "O58": [1.04, 3.81, 0.58], "O59": [4.95, 5.52, 8.13], "O60": [4.92, 1.41, 11.65], "O61": [11.63, 10.81, 1.58], "O62": [11.76, 2.67, 10.45], "O63": [11.24, 2.92, 2.39], "O64": [7.6, 4.09, -0.33], "O65": [9.56, 2.33, -0.36], "O66": [2.45, 10.06, 2.26], "O67": [9.08, 11.18, 10.73], "O68": [3.41, 9.05, 10.04], "Te69": [5.5, 11.81, 6.66], "Te70": [7.08, 6.15, 12.4], "Te71": [2.7, 7.67, 1.53], "Te72": [5.43, 8.49, 5.31], "Te73": [11.26, 11.54, 3.72], "Te74": [7.96, 10.9, 3.91], "Te75": [7.61, 2.25, 0.37], "Te76": [13.12, 6.87, 4.4], "Te77": [4.14, 2.82, 0.57], "Te78": [0.44, 5.73, 12.23], "Te79": [1.13, 2.07, 9.01], "Te80": [7.51, 4.84, 5.75], "Te81": [1.18, 10.51, 0.46], "Te82": [9.38, 3.61, 3.32], "Te83": [11.16, 5.19, 6.52], "Te84": [6.39, 4.85, 9.14], "Te86": [1.04, 3.38, 2.47], "Te87": [3.96, 4.68, 6.61], "Te88": [10.2, 9.88, 11.49], "Te89": [1.86, 9.47, 9.15], "Te90": [10.17, 9.33, 6.49], "Te91": [10.11, 3.63, 10.57], "Te92": [7.85, 7.4, 3.0], "Te93": [5.55, 8.69, 9.93], "Te94": [2.94, 4.78, 9.99], "Te95": [10.36, 1.85, 7.04], "Te96": [3.91, 10.92, 3.02], "Te97": [8.82, 7.38, 9.12], "Te98": [8.18, 11.45, 8.9], "Te99": [6.54, 9.88, 0.63], "Te100": [2.09, 1.79, 5.56], "Te101": [5.04, 5.22, 2.78], "Si102": [2.47, 8.41, 6.73]}}, {"charge": "0", "unpaired_electrons": 0, "lowest_of_the_charges_tried_at_fermi_levels": "above 0.58 eV and below 2.28 eV", "formation_energy_in_r2scan_ev": -5.09, "bonds_of_the_added_Si": "O at 1.60, O at 1.63, O at 1.63, O at 1.68 Å", "unpaired_electrons_tried_in_either_method": [0], "starts": {"HSE06": 2, "r²SCAN": 18}, "largest_force_ev_per_angstrom": 0.022, "relaxed_positions_of_atoms_that_moved_over_0.15_angstrom": {"O1": [7.51, 8.34, 1.12], "O2": [7.02, 1.2, 6.87], "O3": [-0.51, 6.55, 4.92], "O4": [11.84, 10.81, 11.31], "O5": [7.51, 11.27, 1.89], "O6": [11.71, 1.16, 8.17], "O7": [9.85, 4.44, 5.47], "O8": [4.9, 3.62, 9.97], "O9": [9.03, 1.98, 8.52], "O10": [6.02, 7.12, 3.05], "O11": [2.0, 0.52, 9.56], "O12": [8.29, 2.56, 2.14], "O13": [5.64, 5.15, 5.49], "O14": [1.86, 7.75, 8.07], "O15": [2.68, 3.52, 5.16], "O16": [5.46, 5.54, 0.86], "O17": [2.48, 4.57, 8.21], "O18": [5.44, 8.58, 11.68], "O19": [1.08, 5.41, 10.52], "O20": [9.67, 1.94, 4.18], "O21": [5.81, 10.51, 9.69], "O23": [12.38, 5.43, 2.89], "O24": [9.72, 10.64, 3.1], "O25": [7.55, 8.47, 10.12], "O26": [8.71, 8.63, 7.73], "O27": [10.9, 3.67, 7.84], "O28": [7.65, 3.74, 4.32], "O29": [2.29, 6.41, 12.81], "O30": [3.61, 6.34, 3.06], "O31": [3.69, 3.95, 2.1], "O32": [4.07, 9.48, 4.31], "O33": [3.01, 1.54, 1.28], "O34": [6.94, 9.44, 3.64], "O35": [8.71, 9.71, 5.36], "O36": [13.14, 7.95, 2.79], "O37": [1.57, 8.2, 5.41], "O38": [3.99, 7.89, 6.46], "O39": [10.42, 8.76, 10.12], "O40": [5.78, 2.61, 1.39], "O41": [9.97, 10.87, 7.6], "O42": [11.3, 10.67, 5.36], "O43": [5.43, 12.22, 4.99], "O44": [7.38, 6.39, 8.29], "O45": [1.5, 8.89, 12.64], "O46": [7.98, 6.5, 4.85], "O47": [4.96, 9.75, 1.52], "O48": [6.72, 1.8, 9.6], "O49": [10.65, 5.0, 11.76], "O50": [0.33, 2.12, 5.5], "O51": [2.48, 9.98, 7.34], "O52": [6.06, 5.91, 10.61], "O53": [2.46, 3.01, 10.43], "O54": [2.18, 0.9, 3.91], "O55": [8.02, 5.77, 1.92], "O56": [5.87, 9.9, 6.51], "O57": [10.16, 6.34, 7.53], "O58": [1.13, 3.8, 0.59], "O59": [4.95, 5.57, 8.17], "O60": [4.89, 1.41, 11.64], "O61": [11.68, 10.75, 1.64], "O62": [11.79, 2.62, 10.56], "O63": [11.3, 2.94, 2.4], "O64": [7.64, 3.99, -0.25], "O65": [9.67, 2.14, -0.09], "O66": [2.49, 10.12, 2.24], "O67": [9.08, 11.2, 10.8], "O68": [3.43, 9.05, 9.98], "Te69": [5.54, 11.86, 6.76], "Te70": [7.21, 6.02, 12.41], "Te71": [2.73, 7.69, 1.52], "Te72": [5.39, 8.57, 5.28], "Te73": [11.3, 11.57, 3.71], "Te74": [7.98, 10.99, 3.88], "Te76": [13.14, 6.86, 4.37], "Te77": [4.09, 2.86, 0.54], "Te78": [0.45, 5.69, 12.27], "Te79": [1.1, 2.08, 9.07], "Te80": [7.56, 4.95, 5.77], "Te81": [1.22, 10.54, 0.51], "Te82": [9.37, 3.62, 3.34], "Te83": [11.19, 5.21, 6.56], "Te84": [6.41, 4.85, 9.13], "Te86": [1.1, 3.39, 2.49], "Te87": [4.0, 4.71, 6.62], "Te88": [10.2, 9.9, 11.54], "Te89": [1.86, 9.49, 9.14], "Te90": [10.15, 9.36, 6.46], "Te91": [10.07, 3.46, 10.84], "Te92": [7.85, 7.46, 2.95], "Te93": [5.56, 8.66, 9.79], "Te94": [2.94, 4.79, 9.99], "Te95": [10.37, 1.91, 7.08], "Te96": [3.96, 11.04, 2.98], "Te97": [8.84, 7.4, 9.11], "Te98": [8.2, 11.45, 8.91], "Te99": [6.42, 9.72, 0.42], "Te100": [2.14, 1.79, 5.58], "Te101": [5.08, 5.24, 2.78], "Si102": [2.47, 8.42, 6.72]}}, {"charge": "−1", "unpaired_electrons": 1, "carriers": "some trapped elsewhere in the film", "formation_energy_in_r2scan_ev": -2.77, "correction_included_in_hse06_ev": 0.16, "bonds_of_the_added_Si": "O at 1.62, O at 1.62, O at 1.63, O at 1.66 Å", "atoms_with_most_spin": [{"atom": "Te69", "spin": 0.56, "from_the_added_atom_angstrom": 5.3, "bonds": "O at 1.87, O at 1.95, O at 2.22 Å"}, {"atom": "O56", "spin": 0.12, "from_the_added_atom_angstrom": 4.4, "bonds": "Te at 1.95, Te at 1.98 Å"}], "other_minima": [{"uncorrected_energy_over_this_in_hse06_ev": 0.14, "unpaired_electrons": 1}, {"uncorrected_energy_over_this_in_hse06_ev": 0.25, "unpaired_electrons": 1}], "unpaired_electrons_tried_in_either_method": [1], "starts": {"HSE06": 3, "r²SCAN": 24}, "largest_force_ev_per_angstrom": 0.044, "relaxed_positions_of_atoms_that_moved_over_0.15_angstrom": {"O2": [6.41, 0.82, 7.62], "O3": [0.93, 6.47, 4.87], "O7": [10.07, 4.29, 5.36], "O9": [9.09, 1.55, 8.72], "O14": [1.19, 7.9, 7.04], "O15": [2.61, 3.11, 5.16], "O17": [2.27, 4.78, 7.23], "O18": [4.51, 8.28, 11.55], "O20": [9.2, 1.9, 4.6], "O21": [4.96, 10.46, 10.19], "O22": [4.63, 3.29, 7.1], "O23": [11.83, 5.11, 2.98], "O24": [10.76, 10.01, 4.25], "O25": [7.18, 8.71, 9.72], "O26": [9.19, 8.9, 7.94], "O27": [10.72, 3.53, 7.9], "O28": [7.72, 4.33, 4.25], "O29": [2.23, 6.71, 11.81], "O32": [4.34, 9.36, 4.11], "O34": [7.5, 9.36, 3.98], "O35": [8.82, 10.59, 5.95], "O36": [11.47, 6.97, 0.89], "O37": [1.82, 6.92, 2.31], "O38": [3.35, 7.38, 5.71], "O39": [10.65, 8.4, 10.65], "O41": [11.29, 10.34, 7.06], "O42": [13.33, 9.3, 4.53], "O43": [6.82, 11.96, 4.81], "O44": [7.24, 6.97, 7.46], "O45": [2.08, 9.32, 12.41], "O47": [4.87, 9.75, 1.54], "O49": [10.44, 5.08, 11.96], "O50": [0.41, 1.69, 5.97], "O51": [2.19, 10.42, 7.04], "O52": [6.86, 5.91, 10.02], "O54": [2.55, 0.59, 4.47], "O56": [5.12, 9.5, 7.63], "O58": [1.17, 4.16, 0.59], "O59": [4.33, 5.73, 8.75], "O61": [12.01, 10.35, 1.99], "O63": [12.09, 2.37, 2.32], "O64": [7.88, 4.07, -0.15], "O65": [9.69, 2.09, -0.01], "O66": [2.46, 10.48, 2.43], "O67": [9.03, 10.71, 11.15], "O68": [2.86, 8.8, 9.17], "Te69": [5.82, 10.92, 6.5], "Te70": [7.81, 6.15, 12.48], "Te71": [3.24, 7.62, 0.54], "Te72": [5.11, 7.61, 4.81], "Te73": [12.4, 10.82, 3.86], "Te74": [8.42, 11.31, 4.13], "Te76": [12.05, 6.99, 2.98], "Te78": [0.33, 5.77, 11.92], "Te80": [7.8, 5.52, 5.95], "Te82": [9.37, 3.57, 3.73], "Te84": [5.93, 4.75, 8.86], "Te85": [4.81, 1.44, 9.81], "Te86": [1.35, 3.43, 2.4], "Te87": [3.7, 4.4, 6.0], "Te89": [1.27, 9.41, 8.28], "Te90": [10.06, 9.18, 6.25], "Te91": [9.98, 3.52, 10.99], "Te92": [8.22, 7.86, 3.07], "Te93": [4.83, 8.72, 9.44], "Te94": [2.18, 5.62, 8.96], "Te95": [10.58, 1.69, 7.24], "Te96": [4.17, 10.89, 3.09], "Te98": [8.24, 11.11, 9.3], "Te100": [2.26, 1.35, 6.13], "Si102": [1.78, 7.7, 5.5]}}, {"charge": "−2", "unpaired_electrons": 0, "carriers": "some trapped elsewhere in the film", "lowest_of_the_charges_tried_at_fermi_levels": "above 2.28 eV", "formation_energy_in_r2scan_ev": -1.51, "correction_included_in_hse06_ev": 0.48, "bonds_of_the_added_Si": "O at 1.60, O at 1.63, O at 1.63, O at 1.68 Å", "shortest_new_or_shortened_unbridged_contacts_between_the_films_cations": ["Te78–Te94 at 3.17 Å"], "trapped_pairs": [{"what": "a pair of electrons", "mainly_on": [{"atom": "Te78", "share": 0.5, "from_the_added_atom_angstrom": 6.4, "bonds": "O at 1.96, O at 2.08, O at 2.10, Te at 3.17 Å"}]}], "unpaired_electrons_tried_in_either_method": [0, 2], "starts": {"HSE06": 1, "r²SCAN": 38}, "largest_force_ev_per_angstrom": 0.036, "relaxed_positions_of_atoms_that_moved_over_0.15_angstrom": {"O2": [6.78, 1.2, 7.34], "O3": [-0.46, 6.52, 5.08], "O4": [11.9, 10.68, 11.36], "O5": [7.39, 11.11, 1.87], "O6": [11.83, 1.12, 8.11], "O7": [9.95, 4.33, 5.24], "O8": [5.15, 3.52, 10.29], "O9": [9.1, 1.67, 8.64], "O10": [6.08, 7.19, 3.09], "O11": [2.09, 0.8, 9.5], "O12": [8.5, 2.61, 1.87], "O13": [5.76, 5.14, 5.46], "O14": [1.88, 7.86, 8.27], "O15": [2.58, 3.47, 5.19], "O16": [5.38, 5.7, 0.88], "O17": [2.17, 4.75, 7.63], "O18": [5.49, 8.53, 11.73], "O19": [0.1, 4.97, 9.2], "O20": [9.62, 1.96, 4.06], "O21": [5.87, 10.49, 9.72], "O22": [4.49, 3.03, 7.16], "O23": [12.46, 5.4, 3.15], "O24": [9.69, 10.58, 3.2], "O25": [7.47, 8.4, 9.95], "O26": [8.57, 8.58, 7.52], "O27": [10.66, 3.45, 7.71], "O28": [7.69, 3.78, 4.14], "O29": [2.47, 6.45, 13.05], "O30": [3.71, 6.33, 3.26], "O31": [3.78, 3.98, 2.19], "O32": [4.14, 9.43, 4.38], "O33": [3.12, 1.56, 1.42], "O34": [7.12, 9.39, 3.92], "O35": [8.65, 10.56, 5.7], "O36": [13.21, 7.96, 3.0], "O37": [1.54, 8.21, 5.61], "O38": [3.97, 7.85, 6.57], "O39": [10.47, 8.49, 10.31], "O40": [5.86, 2.82, 1.19], "O41": [10.36, 10.48, 7.76], "O42": [11.35, 10.67, 5.35], "O43": [5.72, 12.12, 5.09], "O44": [7.11, 6.41, 8.1], "O45": [1.56, 8.86, 12.83], "O46": [8.1, 6.48, 4.77], "O47": [4.95, 9.82, 1.58], "O48": [6.86, 1.6, 9.97], "O49": [10.78, 5.07, 11.88], "O50": [0.22, 2.05, 5.44], "O51": [2.58, 10.03, 7.4], "O52": [5.94, 6.01, 10.55], "O53": [2.28, 3.51, 10.08], "O54": [2.23, 0.88, 4.03], "O55": [7.97, 5.88, 1.8], "O56": [5.85, 9.81, 6.67], "O57": [9.75, 6.06, 7.3], "O58": [1.25, 3.87, 0.71], "O59": [4.6, 5.44, 8.29], "O60": [4.66, 1.34, 11.68], "O61": [11.67, 10.82, 1.63], "O62": [11.76, 2.7, 10.39], "O63": [11.37, 2.97, 2.44], "O64": [7.63, 4.26, -0.38], "O65": [9.49, 2.46, -0.68], "O66": [2.48, 10.21, 2.34], "O67": [9.05, 10.9, 11.03], "O68": [3.37, 9.33, 10.16], "Te69": [5.45, 11.75, 6.84], "Te70": [7.05, 6.3, 12.36], "Te71": [2.81, 7.72, 1.76], "Te72": [5.39, 8.5, 5.38], "Te73": [11.28, 11.6, 3.71], "Te74": [7.92, 11.11, 3.84], "Te75": [7.68, 2.41, 0.22], "Te76": [13.18, 6.85, 4.56], "Te77": [4.09, 2.94, 0.56], "Te78": [0.61, 5.82, 12.36], "Te79": [1.09, 2.28, 8.92], "Te80": [7.6, 4.92, 5.68], "Te81": [1.26, 10.5, 0.56], "Te82": [9.47, 3.7, 3.25], "Te83": [11.09, 5.04, 6.58], "Te84": [6.15, 4.82, 9.13], "Te86": [1.18, 3.41, 2.58], "Te87": [3.82, 4.65, 6.56], "Te88": [10.32, 9.66, 11.68], "Te89": [1.86, 9.75, 9.21], "Te90": [10.0, 9.4, 6.28], "Te91": [10.29, 3.95, 10.5], "Te92": [7.92, 7.5, 2.95], "Te93": [5.47, 8.65, 9.88], "Te94": [1.9, 5.3, 9.51], "Te95": [10.31, 1.58, 7.11], "Te96": [4.0, 11.07, 3.01], "Te97": [8.62, 7.29, 8.84], "Te98": [8.16, 11.26, 9.18], "Te100": [2.01, 1.75, 5.67], "Te101": [5.17, 5.27, 2.82], "Si102": [2.49, 8.44, 6.87]}}]}